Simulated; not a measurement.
{"formula": "HgBeTe2", "space_group": "I-42d", "property": "surface energy and band edges", "of": {"face": "(1 0 2)", "termination": "Te, with Hg2Be2Te2 at 0.22 Å beneath it as cut"}, "method": {"name": "r²SCAN+rVV10 on a slab, with HSE06 for the band edges that are marked so", "program": "dft", "known_error": "In our tests on ten faces, ionisation energies were on average 0.4 eV off in HSE06 and 0.8 in r²SCAN, and up to 1.1 and 1.7 too low (MgO), and seven faces' affinities 0.3 and 0.4 eV off on average, and up to 0.9 and 1.2; the surface energy is untested."}, "notes": ["The cut breaks 3.8 Be–Te (2.45 Å) and 3.8 Hg–Te (2.82 Å) bonds per nm², for the two new faces together.", "The slab is bare and stoichiometric. A learned potential (PET-OMat) chose its cut and starting positions, from which r²SCAN+rVV10 relaxed it, with its middle held. A reconstruction may have been missed.", "The remaining notes are on the crystal's structure and ground state.", "The gap in r²SCAN+rVV10 is typically 20 to 30% too narrow, by our tests.", "With spin–orbit coupling a gap in r²SCAN+rVV10 is usually too narrow, so it needn't be nearer the real one than the gap without."], "values": {"surface_energy_J_per_m2": 0.39, "ionisation_energy_eV": 5.3, "electron_affinity_eV": 3.85, "ionisation_energy_hse06_eV": 5.51, "electron_affinity_hse06_eV": 3.6, "gap_at_face_eV": 1.45, "tensile_surface_stress_averaged_over_directions_N_per_m": 0.3, "outer_atoms_move_out_from_slab_middle_A": {"Te": 0.2}}, "structure": {"cell": {"a": 6.127, "c": 11.804}, "sites": [["Hg", "4a", 0, 0, 0], ["Be", "4b", 0, 0, 0.5], ["Te", "8d", 0.3021, 0.25, 0.125]], "relaxed_in": "r²SCAN+rVV10", "starting_structure": "a calculated one from the Alexandria database", "slab": {"atoms": 64, "thickness_A": 17.0, "surface_cell": {"a": 6.13, "b": 17.01, "gamma": 90.0}}}, "ground_state": {"method": "r²SCAN+rVV10", "program": "dft", "energy_above_hull_meV_per_atom": 13, "magnetic_order": "none"}, "notes_on_the_results": {"notes": ["The values leave out spin–orbit coupling, which takes the crystal's gap from 1.45 to 1.18 eV, and can move both band edges."]}, "run_times": {"this_property": ["The learned potential PET-OMat, first guess at the structure, which DFT may not use (8 atoms): 8 s on 4 vCPUs (AMD EPYC).", "The learned potential PET-OMat, screening and relaxations of candidate slabs, 3 runs (at most 128 atoms): from 49 s (1 face) to 4.9 min (13 faces) on 16 vCPUs, summing to 7.1 min.", "r²SCAN+rVV10 relaxation in a fixed cell (24 atoms, 9 k-points, cell with vacuum, 4 steps): 1.8 min on 4 vCPUs (Intel Xeon Platinum 8259CL).", "r²SCAN+rVV10 relaxation in a fixed cell, 9 runs (cell with vacuum): from 33 s (40 atoms, 3 k-points, 5 steps) to 2.4 min (64 atoms, 8 k-points, 6 steps) on 16 vCPUs (AMD EPYC), summing to 13 min.", "r²SCAN+rVV10 single point, 8 runs: from 6 s (8 atoms, 54 k-points) to 92 s (24 atoms, 9 k-points, cell with vacuum) on 4 vCPUs, summing to 5.9 min.", "r²SCAN+rVV10 single point, 19 runs: from 22 s (48 atoms, 4 k-points, cell with vacuum) to 5.3 min (64 atoms, 40 k-points, cell with vacuum) on 16 vCPUs (AMD EPYC), summing to 28 min.", "r²SCAN+rVV10 single point with band energies, 5 runs (cell with vacuum): from 82 s (40 atoms, 9 k-points, bands at 20 k-points) to 3.1 min (64 atoms, 12 k-points, bands at 17 k-points) on 16 vCPUs (AMD EPYC), summing to 12 min.", "r²SCAN+rVV10 single point with band energies, 2 runs (8 atoms, bands at 1 k-point): 9 s (32 k-points) and 10 s (75 k-points) on 4 vCPUs (AMD EPYC).", "HSE06 single point with band energies (8 atoms, 75 k-points, bands at 3 k-points): 37 s on 16 vCPUs (AMD EPYC).", "HSE06 single point, 2 runs (cell with vacuum): 7.3 min (24 atoms, 4 k-points) and 28 min (40 atoms, 2 k-points) on 16 vCPUs (AMD EPYC).", "HSE06 single point, 3 runs (48 atoms, cell with vacuum): from 11 min (2 k-points) to 34 min (6 k-points) on 32 vCPUs (AMD EPYC), summing to 71 min.", "Together these used 64 vCPU-hours.", "These runs were for 6 cuts of its faces together."]}}